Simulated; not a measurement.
{"formula": "Na3Sb3O6(AsO4)2", "space_group": "P2_1/c", "property": "effective masses", "method": {"name": "r²SCAN without spin–orbit coupling or phonons, as the bare bands' conductivity masses, averaged over each edge's carriers at 300 K", "program": "The DFT code and BoltzTraP2 26.3.1", "known_error": "We have no test on bands as narrow as its holes', whose masses depend strongly on the functional, and whose real carriers often hop as small polarons, while in our tests the electrons' masses of 12 semiconductors were 8% off HSE06's."}, "notes": ["A carrier's mass is the harmonic mean over directions.", "The distance to the next band is the least at one k-point, among the states within 0.1 eV of the edge.", "Values are capped at 50 mₑ. A heavier mass is only rough, and the interpolation's noise can make it far too light.", "Coordinates of k are in the reciprocal axes of the conventional cell.", "The remaining notes are on the crystal's structure and ground state.", "The gap in r²SCAN is typically 20 to 30% too narrow, by our tests."], "caution": "Some of these results are doubtful; see the notes after them.", "structure": {"cell": {"a": 6.469, "b": 7.284, "c": 12.533, "beta": 107.37}, "sites": [["Na", "2a", 0, 0, 0], ["Na", "4e", 0.4613, 0.2117, 0.0671], ["Sb", "2c", 0, 0, 0.5], ["Sb", "4e", 0.0232, 0.2408, 0.253], ["As", "4e", 0.416, 0.7348, 0.161], ["O", "4e", 0.0335, 0.7028, 0.9053], ["O", "4e", 0.0661, 0.006, 0.8022], ["O", "4e", 0.1016, 0.1884, 0.4155], ["O", "4e", 0.2945, 0.7259, 0.762], ["O", "4e", 0.3171, 0.5322, 0.0938], ["O", "4e", 0.3301, 0.1893, 0.2557], ["O", "4e", 0.3895, 0.5968, 0.571]], "relaxed_in": "r²SCAN", "starting_structure": "a calculated one from the Materials Project"}, "values": {"electron_mass_mₑ": 0.36, "electron_masses_by_direction_mₑ": {"along b": 0.35, "at 3° from c": 0.36, "at 3° from the normal to the bc plane": 0.37}, "electron_density_of_states_mass_mₑ": 0.36, "effective_density_of_conduction_states_at_300_K_per_cm3": 5.3e+18, "conduction_bottom_at": "Γ", "distance_to_the_next_conduction_band_eV": 1.5, "hole_mass_mₑ": 3.1, "hole_masses_by_direction_mₑ": {"along b": 1.6, "along c": 2.7, "normal to the bc plane": "over 50"}, "hole_density_of_states_mass_mₑ": 8.6, "effective_density_of_valence_states_at_300_K_per_cm3": 6.3e+20, "valence_top_at": "near k = (0.25, 0.33, 0)", "distance_to_the_next_valence_band_eV": 0.0}, "ground_state": {"method": "r²SCAN", "program": "dft", "energy_above_hull_meV_per_atom": 0, "magnetic_order": "none"}, "notes_on_the_results": {"notes": ["Holes, whose edge lies at a point near k = (0.25, 0.33, 0): 1.65 mₑ along b, 2.70 along c and 160 normal to the bc plane, with a harmonic mean of 3.06. Their density-of-states mass, with all bands and valleys, is 8.56 mₑ. At the edge's own wavevector, the next band lies 0.17 eV lower. Among the states within 0.1 eV of the edge, that vertical distance falls to zero.", "A check of the slopes at some points suggests that the interpolation makes the holes about 7% too light."]}, "run_times": {"this_property": ["r²SCAN single point with band energies, 7 runs (44 atoms, 24 k-points): from 5 s (bands at 1 k-point) to 2.4 min (bands at 259 k-points) on 16 vCPUs, summing to 7.8 min.", "BoltzTraP2, band interpolation and Boltzmann transport (44 atoms, 11 bands, 768 irreducible k-points): 29 s on 4 vCPUs (Intel Xeon).", "Together these used 2.1 vCPU-hours."]}}